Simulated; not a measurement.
{"formula": "Ag4SCl2", "space_group": "P2_1/m", "property": "relaxed structure and formation energy", "method": {"name": "r²SCAN+rVV10", "program": "dft", "known_error": "On layered crystals in our tests, it missed measured formation enthalpies by 0.08 eV per atom and volumes by 1.9% on average. Its competing phases and elements may have used any of our builds. Put on one zero, their energies agreed within 0.13 meV per atom in nine of ten, but about one magnetic run in fifty ended in another state."}, "notes": ["The hull is built from a list of measured and predicted phases of these elements, in the same method. Most of those were relaxed by a learned potential and then loosely by DFT, which in a few left the potential's cell as it was.", "In our tests the cohesive energies of 22 transition metals missed by 0.4 eV per atom on average, and a compound carries its elements' errors in proportion.", "A label such as Ag1 counts that element's sites, in the structure's order.", "The formation energy is relative to fcc Ag, orthorhombic S₈ and Cl₂ molecules.", "Our list of phases has no other structure of this formula, so none was compared.", "r²SCAN+rVV10 puts Cu's and Ag's filled d levels too high, so such a compound's gap is typically 0.6 to 1.1 eV too narrow, and can close."], "caution": "Some of these results are doubtful; see the notes after them.", "structure": {"cell": {"a": 5.708, "b": 6.238, "c": 8.944, "beta": 106.23}, "sites": [["Ag", "2e", -0.076, 0.25, 0.1224], ["Ag", "2e", 0.4512, 0.25, 0.1763], ["Ag", "4f", 0.2014, 0.4859, 0.3921], ["S", "2e", 0.8375, 0.25, 0.3724], ["Cl", "2e", 0.1416, 0.25, 0.9234], ["Cl", "2e", 0.5173, 0.25, 0.6801]], "relaxed_in": "r²SCAN+rVV10", "before_relaxation": {"source": "a calculated one from the Alexandria database", "space_group": "P2_1/m", "cell": {"a": 5.921, "b": 6.798, "c": 9.566, "beta": 106.09}, "sites": [["Ag", "2e", 0.0242, 0.25, 0.1437], ["Ag", "2e", 0.5307, 0.25, 0.1447], ["Ag", "4f", 0.1658, 0.51, 0.3996], ["S", "2e", 0.8664, 0.25, 0.3525], ["Cl", "2e", 0.1871, 0.25, 0.9379], ["Cl", "2e", 0.5367, 0.25, 0.6335]]}}, "values": {"formation_energy_eV_per_atom": -0.362, "energy_above_hull_meV_per_atom": 74, "cohesive_energy_eV_per_atom": 2.99, "band_gap_eV": 0.97, "gap_is_direct": false, "least_direct_gap_eV": 1.39, "density_g_per_cm3": 5.8, "volume_Å3_per_atom": 21.84, "magnetic_order": "none", "dimensions_of_bonding": 2, "is_polar": false, "nearest_neighbours_Å": {"Ag–S": 2.4, "Ag–Cl": 2.44}, "neighbours": {"Ag1": "1 S at 2.42 Å, 3 Cl (1 at 2.44 and 2 at 3.15 Å) and 4 Ag (1 at 2.87, 2 at 2.89 and 1 at 2.91 Å)", "Ag2": "1 S at 2.40 Å, 3 Cl (1 at 2.45 and 2 at 3.36 Å) and 4 Ag (1 at 2.87, 1 at 2.91 and 2 at 3.08 Å)", "Ag3": "2 Cl at 2.51 and 3.08 Å, 2 S at 2.51 and 2.73 Å and 3 Ag (1 at 2.89, 1 at 2.94 and 1 at 3.08 Å) [AgCl₂S₂, with angles of 78 to 161°; 1 more Cl at 3.38 Å]", "S": "6 Ag at 2.40 to 2.73 Å", "Cl1": "4 Ag (1 at 2.44, 1 at 2.45 and 2 at 3.15 Å, the nearest two 73° apart)", "Cl2": "6 Ag (2 at 2.51, 2 at 3.08 and 2 at 3.36 Å, the nearest two 82° apart)"}, "lowest_mixture_of_other_formulas": [{"formula": "Ag5S2Cl", "space_group": "Pna2_1", "share_of_atoms": 0.571, "formation_energy_eV_per_atom": -0.257, "structure_is_by_analogy": true}, {"formula": "AgCl", "space_group": "Fm-3m", "share_of_atoms": 0.429, "formation_energy_eV_per_atom": -0.673, "structure_is_from": "the Materials Project"}], "energy_above_that_mixture_meV_per_atom": 74}, "notes_on_the_results": {"notes": ["DFT reaches this structure both by itself and after a learned potential has taken the relaxation's first steps. No distortion of lower symmetry was looked for, except any that an order of spins or orbitals brings, so the crystal may be unstable against one.", "The crystal's relaxation moved far from the starting structure.", "Through its 1 S and 3 Cl, Ag1 shares edges with 2 Ag, and corners with 10 Ag (Ag–S/Cl–Ag 72 to 163°). Through its 1 S and 3 Cl, Ag2 shares edges with 2 Ag, and corners with 14 Ag (Ag–S/Cl–Ag 61 to 138°). Through its 2 S and 2 Cl, Ag3 shares edges with 5 Ag, and corners with 10 Ag (Ag–S/Cl–Ag 61 to 143°).", "The strongest bonds, judged by their lengths, form layers, and the shortest contact between those is Ag–Cl at 3.15 Å. The longer bonds between the layers would make it count as three-dimensional if all were about 0.1 Å shorter, so calling it layered says little about how firmly the layers hold.", "No moments survive from a start with parallel spins.", "The band gap is indirect, from the zone-boundary point k = (0.5, 0, −0.5) to Γ. The least direct gap lies at the zone-boundary point k = (0, 0, 0.5). Here k is in the reciprocal axes of the conventional cell."]}, "run_times": {"relaxation_and_ground_state": ["The learned potential PET-MAD, first guess at the structure, which DFT may not use (14 atoms): 15 s on 4 vCPUs (Intel Xeon).", "r²SCAN+rVV10 single point, 2 runs (14 atoms, spin-polarised): 24 s (30 k-points) and 25 s (24 k-points) on 4 vCPUs (Intel Xeon).", "r²SCAN+rVV10 single point, 2 runs (14 atoms, 192 k-points): 10 to 32 s each on 16 vCPUs (Intel Xeon).", "r²SCAN+rVV10 relaxation, 5 runs (14 atoms): from 8 s (60 k-points, 4 steps) to 21 s (140 k-points, 2 steps) on 16 vCPUs (Intel Xeon), summing to 59 s.", "r²SCAN+rVV10 single point with band energies, 2 runs (14 atoms, 72 k-points): 10 s (bands at 32 k-points) and 23 s (bands at 137 k-points) on 16 vCPUs (Intel Xeon).", "Together these used 40 vCPU-minutes."]}}